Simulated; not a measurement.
{"formula": "La4NiPd", "space_group": "P4/mcc", "property": "Bader charges", "method": {"name": "r²SCAN, with Bader's analysis of the density", "program": "our DFT code", "known_error": "In our tests on over 100 crystals, our DFT code's and VASP's mean charges of an element differed by 0.01 e in the median, and by about 0.3 e at most, in perchlorates, where our DFT code's match a calculation with all the electrons."}, "notes": ["A Bader charge is not an oxidation state: in a salt it's usually smaller, and in an alloy it also counts how the atoms share the space.", "Our own script averages the atoms' charges, and gives any maximum of the density on a bond between two like atoms of a non-metal or metalloid to those atoms.", "Electrons between the atoms, as in an electride, count as an atom's unless the density has a maximum there."], "values": {"mean_charges_e": {"La": 0.73, "Ni": -1.46, "Pd": -1.47}, "mean_basin_volumes_Å3": {"La": 29.3, "Ni": 23.8, "Pd": 28.1}}, "structure": {"cell": {"a": 7.163, "c": 6.592}, "sites": [["La", "8m", 0.1779, 0.3077, 0], ["Ni", "2a", 0, 0, 0.25], ["Pd", "2c", 0.5, 0.5, 0.25]], "relaxed_in": "r²SCAN", "starting_structure": "a calculated one from the Alexandria database"}, "ground_state": {"method": "r²SCAN", "program": "our DFT code", "energy_above_hull_meV_per_atom": 79, "magnetic_order": "none"}, "run_times": {"this_property": ["Our DFT code, r²SCAN single point with Bader charges (12 atoms, 250 k-points): 59 s on 4 vCPUs (Intel Xeon)."]}}